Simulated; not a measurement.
{"property": "hyperfine couplings of a paramagnetic defect, as ESR and ENDOR would see them", "host": "polar orthorhombic HfO₂", "formula": "HfO2", "defect": "Zr on a site of Hf next to an interstitial O", "symbol": "Zr_Hf–O_i", "charge": -1, "spin_S": "1/2", "method": "Every coupling is calculated by DFT, and not measured, in the plane-wave PAW program VASP 6.6.1 (a patched build), with the tensors as in Szász, Hornos, Marsman and Gali (Phys. Rev. B 88, 075202). Each is under its method's name: the screened hybrid HSE06; DD-PBE0, an unscreened hybrid with a share of 1/ε∞ = 0.212 of exact exchange (with ε∞ from r²SCAN in our DFT code); the meta-GGA r²SCAN; or the GGA PBEsol. With less exact exchange a trapped carrier tends to spread further. The cell has 144 sites, on r²SCAN's lattice from our DFT code, with the Γ point alone, a cutoff of 400 eV and the PAW files Hf_sv, O and Zr_sv_GW. The starting structure and the spin came from an earlier search over sites, shapes and spins, in r²SCAN and HSE06 in our DFT code. HSE06 relaxed it at that spin, aiming at forces under 0.05 eV/Å. Each method was then made self-consistent at that one structure and spin, from HSE06's orbitals. The contact term includes VASP's perturbative term for the core's polarisation at O, which VASP finds with a GGA's potential in every method. It leaves out the frozen core's polarisation at Hf and Zr. No quadrupole coupling is given for Hf, as the field gradient there depends too much on the PAW file or on spin–orbit coupling. The calculation is scalar-relativistic, with no spin–orbit coupling, and so has no g shift and no orbital term. It has no vibrations either. Nuclear spins, moments and abundances are from EasySpin's table, after Stone (IAEA INDC(NDS)-0658 and 0650).", "lab_check": "For nuclei other than transition-metal guests' own, the method passed its check against 73 measured couplings of 45 centres: HSE06's median error in a coupling's size was 7%, with 65 within 30%. DD-PBE0's was 7%, r²SCAN's 10% and PBEsol's 19%. HSE06's median error in 16 measured quadrupole couplings' sizes was 8%, and 58 of 71 centres had the point group of their source's model. Signs weren't checked, and many of the measured values were read from abstracts or from others' tables. Another 8 measured centres have no finished calculation.", "known_error": "In tests in HSE06 on a few centres, the largest coupling of the atom with the most spin changed by up to 7% in a cell twice as large (5 centres, in SiC, AlN, Si₃N₄ and HfO₂), by up to 3% with a higher cutoff and finer grids (9 centres), and by under 1% when relaxed further (10). In the first two of those tests, weaker couplings changed by up to 11% and 6%. All of those were at the Γ point. For five more centres in smaller cells of InGaZnO₄, In₂O₃ and ZnO, three of them at a mean-value point, the higher cutoff and finer grids changed none by over 4%. In narrower gaps the spin reaches further, and the errors are larger: for Se⁺ in Si, in PBEsol, 512 sites on a mesh changed the nearest Si's coupling by about 20%, and a weaker one by over a factor of two. Each PAW file was tested on a few small radicals or free ions, against all-electron X2C in PySCF in the same functional, with the coupling's operator by our own code. Each isotope below has VASP's error in a for the worst test with s-like spin, and for the worst with pure p or d spin, whose a comes from polarisation alone, where there was such a test. Those errors are percentages of the all-electron HSE06 value, and a positive one lies on the side away from zero. With p or d spin, much of r²SCAN's and PBEsol's difference from HSE06 in a is this error in the core's treatment, so b and the atoms' spins compare the functionals more fairly. The field gradients weren't tested in that way. Quadrupole couplings of B, Zn, Ga, Ge and In may be somewhat off. Searching 61 defects again, with three times the random moves, found a lower state at 7 of their 183 stable charges (4%).", "definitions": "Couplings are for H = S·A·I, with the state's whole spin S, and include the sign of the isotope's magnetic moment. The isotropic part a is the contact term. The axial part b is half of the dipolar principal value of largest size, so an axial tensor has a + 2b along its axis and a − b across it. At g = 2, 28.0 MHz splits a line by 1 mT. Vzz is the electric field gradient's principal value of largest size, and η is |Vxx − Vyy|/|Vzz|. In the methods other than HSE06, b and Vzz are from the principal values whose axes lie nearest to HSE06's. An atom's spin is the net spin, in electrons, of all the space that is nearer to it than to any other atom, so a vacancy's is shared among its neighbours. The parts by angular momentum are those within its PAW sphere, which misses much of a diffuse orbital and can take in some of a neighbour's. Places are in Å from the defect's middle. They and the axes are in the Cartesian frame of the primitive cell below. A small v is a vacancy.", "notes": ["In the search this charge was never the lowest, at any Fermi level in the gap, so it would be seen only out of equilibrium, as after light or irradiation.", "A small a of Zr is rough, and wasn't used in finding the point group. The couplings were calculated with VASP's fine grid doubled. ", "In the search for starts this host's cell held electrons even around isovalent Zr, so a weakly held electron may be partly the host's own."], "structure_in_HSE06": {"in_words": "One O lies between the sites, with 4 O at 2.00 to 2.54 Å, 2 Hf at 2.06 to 2.07 Å and 1 Zr at 2.32 Å. One Zr lies on a 7-fold site of Hf, with 8 O at 2.05 to 2.32 Å. Those two atoms are 2.32 Å apart. Of the host's other atoms, these have drawn together: Hf–O from 3.25 to 2.41 Å. Of the host's other atoms, these have drawn apart: Hf–O from 2.14 to 2.88 Å.", "atoms_as_element_x_y_z_spin": ["O -0.06 -0.06 -0.13 0.37", "Zr 0.28 -0.75 2.06 0.02", "O -0.22 0.81 -1.92 0.55", "O 1.20 1.03 1.62 0.01", "Hf 0.67 1.86 -0.33 -0.01", "Hf -1.98 -0.80 -0.31 -0.01", "O -1.62 0.09 1.68 0.02", "O 1.72 -1.75 3.36 0.00", "O -0.18 0.21 3.98 0.00", "O -0.81 -2.28 0.86 0.01", "O -0.89 -2.16 3.39 0.00", "O 1.91 -1.77 0.81 0.00", "O -0.91 -2.01 -1.72 0.00", "O 2.42 0.92 -1.11 0.00", "O 1.70 -1.72 -1.74 0.00"]}, "spin_on_all_atoms_by_element": {"HSE06": {"Hf": -0.03, "O": 1.01, "Zr": 0.02}, "DD-PBE0": {"Hf": -0.03, "O": 1.0, "Zr": 0.02}, "r²SCAN": {"Hf": -0.03, "O": 1.0, "Zr": 0.02}, "PBEsol": {"Hf": -0.01, "O": 0.99, "Zr": 0.03}}, "isotopes": {"¹⁷O": {"I": "5/2", "γ/2π_MHz/T": -5.774, "Q_barn": -0.0256, "natural_abundance_percent": 0.038, "tests_on_radicals": {"with s-like spin": {"all_electron_a_in_HSE06_MHz": -275, "VASP's_error_percent": {"HSE06": 3, "r²SCAN": 15, "PBEsol": 6}}, "with pure p spin": {"all_electron_a_in_HSE06_MHz": -58.8, "VASP's_error_percent": {"HSE06": 5, "r²SCAN": 69, "PBEsol": 19}}, "VASP's_error_in_b_in_HSE06_percent": 2}}, "⁹¹Zr": {"I": "5/2", "γ/2π_MHz/T": -3.975, "Q_barn": -0.176, "natural_abundance_percent": 11.22, "tests_on_radicals": {"with pure d spin": {"all_electron_a_in_HSE06_MHz": 241, "VASP's_error_percent": {"HSE06": 16, "r²SCAN": 58}}, "with s-like spin": {"all_electron_a_in_HSE06_MHz": -255, "VASP's_error_percent": {"HSE06": -12, "r²SCAN": -9, "PBEsol": -10}}, "VASP's_error_in_b_in_HSE06_percent": 0}}, "¹⁷⁷Hf": {"I": "7/2", "γ/2π_MHz/T": 1.728, "Q_barn": 3.37, "natural_abundance_percent": 18.6, "tests_on_radicals": {"with pure d spin": "none", "with s-like spin": {"all_electron_a_in_HSE06_MHz": 511, "VASP's_error_percent": {"HSE06": 10, "r²SCAN": 10, "PBEsol": 12}}, "VASP's_error_in_b_in_HSE06_percent": -7}}}, "about_the_shells": "No symmetry was imposed on the runs. The approximate point group has those of the crystal's operations that keep the nearby atoms within 0.07 Å (0.2 Å in a flexible network, if its bonds match), and the main spins and their couplings within 15%, in HSE06 or on a mesh if one was run. Spins and tensors are averaged over it, since the supercell and its k-point often have less symmetry than the defect. Where they split like nuclei by more than that, the group found is too low. A shell is the nuclei of one element that lie about as far from the defect's middle and whose principal values match within about 5% of the largest, by symmetry or by chance. Its values are their mean, and its place, neighbours and axis are those of one of them. Only the defect's own atoms, those with the most spin and the most strongly coupled are given, and none that lies nearly as close to the defect's image in the next cell. The values are for one frozen structure, whose spin can be gathered on fewer atoms than ESR finds. A real centre that hops or tunnels between like distortions shows their average, and one on another of the host's sites may differ.", "approximate_point_group": "C1", "shells": [{"nucleus": "¹⁷O", "count": 1, "role": "the defect's own and the one with the most spin in HSE06", "place_Å": "-0.22 0.81 -1.92", "neighbours": "1 O at 2.00 Å and 4 Hf at 2.07 to 2.88 Å", "spin_on_each_atom": {"HSE06": 0.554, "DD-PBE0": 0.544, "r²SCAN": 0.522, "PBEsol": 0.475}, "spin_in_its_sphere_in_HSE06": {"s": 0.012, "p": 0.477}, "isotropic_a_MHz": {"HSE06": -65.2, "DD-PBE0": -60.7, "r²SCAN": -90.9, "PBEsol": -41.6}, "core's_part_of_a_in_HSE06_MHz": 78.5, "axial_b_MHz": {"HSE06": -91.1, "DD-PBE0": -89.6, "r²SCAN": -86.3, "PBEsol": -76.3}, "principal_values_in_HSE06_MHz": [-247, 26.5, 25.3], "axis_of_b_in_HSE06": "-0.08 -0.53 0.85", "quadrupole_coupling_eQVzz/h_MHz": {"HSE06": -8.36, "DD-PBE0": -8.2, "r²SCAN": -7.71, "PBEsol": -6.75}, "η_in_HSE06": 0.21}, {"nucleus": "¹⁷O", "count": 1, "role": "the defect's own", "place_Å": "-0.06 -0.06 -0.13", "from_the_nearest_atom_with_the_most_spin_Å": 2.0, "neighbours": "1 O at 2.00 Å, 2 Hf at 2.06 to 2.07 Å and 1 Zr at 2.32 Å", "spin_on_each_atom": {"HSE06": 0.368, "DD-PBE0": 0.368, "r²SCAN": 0.365, "PBEsol": 0.354}, "spin_in_its_sphere_in_HSE06": {"s": 0.013, "p": 0.316}, "isotropic_a_MHz": {"HSE06": -89.1, "DD-PBE0": -85.1, "r²SCAN": -102, "PBEsol": -66.3}, "core's_part_of_a_in_HSE06_MHz": 51.6, "axial_b_MHz": {"HSE06": -60.6, "DD-PBE0": -60.5, "r²SCAN": -60.0, "PBEsol": -56.2}, "principal_values_in_HSE06_MHz": [-210, -28.7, -28.2], "axis_of_b_in_HSE06": "0.07 -0.25 0.97", "quadrupole_coupling_eQVzz/h_MHz": {"HSE06": -6.35, "DD-PBE0": -6.34, "r²SCAN": -6.15, "PBEsol": -5.97}, "η_in_HSE06": 0.48}, {"nucleus": "⁹¹Zr", "count": 1, "role": "the defect's own", "place_Å": "0.28 -0.75 2.06", "from_the_nearest_atom_with_the_most_spin_Å": 4.3, "neighbours": "8 O at 2.05 to 2.32 Å", "spin_on_each_atom": {"HSE06": 0.02, "DD-PBE0": 0.021, "r²SCAN": 0.022, "PBEsol": 0.026}, "spin_in_its_sphere_in_HSE06": {"s": 0.002, "p": 0.002, "d": 0.012, "f": 0.001}, "isotropic_a_MHz": {"HSE06": -9.22, "DD-PBE0": -8.73, "r²SCAN": -8.54, "PBEsol": -5.63}, "axial_b_MHz": {"HSE06": -4.75, "DD-PBE0": -4.82, "r²SCAN": -4.84, "PBEsol": -5.11}, "principal_values_in_HSE06_MHz": [-18.7, -4.56, -4.39], "axis_of_b_in_HSE06": "0.09 -0.27 0.96", "quadrupole_coupling_eQVzz/h_MHz": {"HSE06": -20.2, "DD-PBE0": -20.2, "r²SCAN": -19.6, "PBEsol": -19.9}, "η_in_HSE06": 0.21}, {"nucleus": "¹⁷⁷Hf", "count": 1, "place_Å": "0.67 1.86 -0.33", "from_the_nearest_atom_with_the_most_spin_Å": 2.1, "neighbours": "8 O at 2.06 to 2.48 Å", "spin_on_each_atom": {"HSE06": -0.013, "DD-PBE0": -0.012, "r²SCAN": -0.011, "PBEsol": -0.008}, "spin_in_its_sphere_in_HSE06": {"s": -0.001, "p": -0.001, "d": -0.012}, "isotropic_a_MHz": {"HSE06": -25.3, "DD-PBE0": -24.2, "r²SCAN": -23.7, "PBEsol": -19.6}, "axial_b_MHz": {"HSE06": 0.9, "DD-PBE0": 0.91, "r²SCAN": 0.93, "PBEsol": 0.99}, "principal_values_in_HSE06_MHz": [-26.7, -25.6, -23.4], "axis_of_b_in_HSE06": "0.66 -0.54 0.52"}, {"nucleus": "¹⁷O", "count": 1, "place_Å": "1.32 0.82 -3.87", "from_the_nearest_atom_with_the_most_spin_Å": 2.48, "neighbours": "3 Hf at 2.05 to 2.15 Å", "spin_on_each_atom": {"HSE06": 0.028, "DD-PBE0": 0.029, "r²SCAN": 0.035, "PBEsol": 0.042}, "spin_in_its_sphere_in_HSE06": {"s": 0.001, "p": 0.025}, "isotropic_a_MHz": {"HSE06": -6.16, "DD-PBE0": -5.91, "r²SCAN": -7.73, "PBEsol": -4.61}, "core's_part_of_a_in_HSE06_MHz": 4.19, "axial_b_MHz": {"HSE06": -5.23, "DD-PBE0": -5.37, "r²SCAN": -6.3, "PBEsol": -7.01}, "principal_values_in_HSE06_MHz": [-16.6, -0.99, -0.87], "axis_of_b_in_HSE06": "-0.68 0.24 0.70", "quadrupole_coupling_eQVzz/h_MHz": {"HSE06": 2.02, "DD-PBE0": 1.96, "r²SCAN": 1.79, "PBEsol": 1.53}, "η_in_HSE06": 0.28}, {"nucleus": "¹⁷⁷Hf", "count": 1, "place_Å": "0.34 -0.80 -3.09", "from_the_nearest_atom_with_the_most_spin_Å": 2.07, "neighbours": "7 O at 2.05 to 2.22 Å", "spin_on_each_atom": {"HSE06": -0.009, "DD-PBE0": -0.009, "r²SCAN": -0.009, "PBEsol": -0.006}, "spin_in_its_sphere_in_HSE06": {"p": -0.001, "d": -0.009}, "isotropic_a_MHz": {"HSE06": -12.1, "DD-PBE0": -11.4, "r²SCAN": -11.5, "PBEsol": -8.01}, "axial_b_MHz": {"HSE06": -0.46, "DD-PBE0": -0.44, "r²SCAN": -0.44, "PBEsol": -0.34}, "principal_values_in_HSE06_MHz": [-13.0, -11.7, -11.6], "axis_of_b_in_HSE06": "-0.11 0.63 0.77"}, {"nucleus": "¹⁷O", "count": 1, "place_Å": "-1.44 0.21 -3.87", "from_the_nearest_atom_with_the_most_spin_Å": 2.37, "neighbours": "3 Hf at 2.03 to 2.18 Å", "spin_on_each_atom": {"HSE06": 0.016, "DD-PBE0": 0.017, "r²SCAN": 0.019, "PBEsol": 0.022}, "spin_in_its_sphere_in_HSE06": {"s": 0.001, "p": 0.014}, "isotropic_a_MHz": {"HSE06": -4.03, "DD-PBE0": -3.91, "r²SCAN": -4.73, "PBEsol": -3.02}, "core's_part_of_a_in_HSE06_MHz": 2.32, "axial_b_MHz": {"HSE06": -3.15, "DD-PBE0": -3.22, "r²SCAN": -3.58, "PBEsol": -3.8}, "principal_values_in_HSE06_MHz": [-10.3, -0.95, -0.8], "axis_of_b_in_HSE06": "0.76 0.43 0.49", "quadrupole_coupling_eQVzz/h_MHz": {"HSE06": 1.17, "DD-PBE0": 1.14, "r²SCAN": 1.06, "PBEsol": 0.94}, "η_in_HSE06": 0.61}, {"nucleus": "¹⁷⁷Hf", "count": 1, "place_Å": "-1.98 -0.80 -0.31", "from_the_nearest_atom_with_the_most_spin_Å": 2.88, "neighbours": "8 O at 2.02 to 2.88 Å", "spin_on_each_atom": {"HSE06": -0.008, "DD-PBE0": -0.008, "r²SCAN": -0.008, "PBEsol": -0.006}, "spin_in_its_sphere_in_HSE06": {"d": -0.008}, "isotropic_a_MHz": {"HSE06": -7.46, "DD-PBE0": -6.91, "r²SCAN": -6.34, "PBEsol": -4.1}, "axial_b_MHz": {"HSE06": -0.32, "DD-PBE0": -0.3, "r²SCAN": -0.29, "PBEsol": -0.24}, "principal_values_in_HSE06_MHz": [-8.11, -7.17, -7.12], "axis_of_b_in_HSE06": "-0.60 -0.50 0.62"}], "agreement_between_methods": {"about": "Each is against HSE06. The overlap is 1 − Σ|s − s′|/Σ(|s| + |s′|) over all atoms, and is 1 where their spins are the same. The counts and the mean are over the shells above that have a principal value of 5 MHz or more in HSE06, and the mean is of the changes' sizes, in the principal value whose axis lies nearest to that of HSE06's largest. DD-PBE0 has nearly HSE06's share of exact exchange in this host, so their agreement is little test.", "DD-PBE0": {"overlap_of_the_atoms'_spins": 0.99, "shells_with_the_same_sign_of_a": "8 of 8", "same_strongest_shell": true, "mean_change_in_the_largest_principal_value_percent": 3}, "r²SCAN": {"overlap_of_the_atoms'_spins": 0.97, "shells_with_the_same_sign_of_a": "8 of 8", "same_strongest_shell": true, "mean_change_in_the_largest_principal_value_percent": 10}, "PBEsol": {"overlap_of_the_atoms'_spins": 0.91, "shells_with_the_same_sign_of_a": "8 of 8", "same_strongest_shell": true, "mean_change_in_the_largest_principal_value_percent": 21}}, "host_crystal": {"space_group": "Pca2_1", "primitive_cell_Å": ["0.0000 5.0301 0.0000", "0.0000 0.0000 5.0588", "5.2461 0.0000 0.0000"], "supercell_matrix": [[-2, 1, -1], [1, -2, -1], [-1, -2, 1]], "nearest_image_Å": 12.4}, "run_times": ["a rough start in PBEsol or PBEsol+U, an HSE06 relaxation, and the couplings in HSE06 and then in the three other methods, in VASP (145 atoms): 10,601 s on 16 vCPUs (Intel Xeon)."]}